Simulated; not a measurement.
{"formula": "La3ScS6", "space_group": "Pnnm", "property": "electric field gradients and quadrupole couplings", "method": {"name": "r²SCAN", "program": "dft", "known_error": "In our tests on 74 crystals, 83 quadrupole couplings of various elements lay typically 10% from the measured ones, and within 25% four times in five, though small ones can be far off."}, "notes": ["The gradients are for atoms at rest. Vzz is the tensor's principal value of largest size. A coupling is the size of eQVzz/h, for the isotope's tabulated quadrupole moment Q (Stone, IAEA, INDC(NDS)-0833, 2021). A site's number counts its element's sites in the structure's order."], "caution": "Some of these results are doubtful; see the notes after them.", "values": {"sites": {"La1": {"Vzz_1e21_V_per_m2": -6.21, "asymmetry": 0.16, "isotope": "139La", "quadrupole_coupling_size_MHz": 30.9, "highest_NQR_line_MHz": 6.61}, "La2": {"Vzz_1e21_V_per_m2": 7.72, "asymmetry": 0.92, "isotope": "139La", "quadrupole_coupling_size_MHz": 38.5, "highest_NQR_line_MHz": 7.49}, "La3": {"Vzz_1e21_V_per_m2": 3.82, "asymmetry": 0.01, "isotope": "139La", "quadrupole_coupling_size_MHz": 19.0, "highest_NQR_line_MHz": 4.08}, "Sc1": {"Vzz_1e21_V_per_m2": -4.65, "asymmetry": 0.33, "Vzz_axis": "towards a neighbouring S", "isotope": "45Sc", "quadrupole_coupling_size_MHz": 24.7, "highest_NQR_line_MHz": 5.24}, "Sc2": {"Vzz_1e21_V_per_m2": 1.35, "asymmetry": 0.7, "Vzz_axis": "along b", "isotope": "45Sc", "quadrupole_coupling_size_MHz": 7.16, "highest_NQR_line_MHz": 1.45}, "S1": {"Vzz_1e21_V_per_m2": -1.34, "asymmetry": 0.46, "isotope": "33S", "quadrupole_coupling_size_MHz": 2.24, "highest_NQR_line_MHz": 1.16}, "S2": {"Vzz_1e21_V_per_m2": 1.83, "asymmetry": 0.97, "isotope": "33S", "quadrupole_coupling_size_MHz": 3.06, "highest_NQR_line_MHz": 1.76}, "S3": {"Vzz_1e21_V_per_m2": -2.25, "asymmetry": 0.69, "isotope": "33S", "quadrupole_coupling_size_MHz": 3.78, "highest_NQR_line_MHz": 2.03}, "S4": {"Vzz_1e21_V_per_m2": -2.14, "asymmetry": 0.72, "isotope": "33S", "quadrupole_coupling_size_MHz": 3.59, "highest_NQR_line_MHz": 1.94}, "S5": {"Vzz_1e21_V_per_m2": -3.31, "asymmetry": 0.67, "isotope": "33S", "quadrupole_coupling_size_MHz": 5.56, "highest_NQR_line_MHz": 2.98}, "S6": {"Vzz_1e21_V_per_m2": -0.88, "asymmetry": 0.81, "isotope": "33S", "quadrupole_coupling_size_MHz": 1.48, "highest_NQR_line_MHz": 0.817}}}, "structure": {"cell": {"a": 14.071, "b": 16.805, "c": 4.009}, "sites": [["La", "4g", 0.2466, 0.1012, 0], ["La", "4g", 0.3177, 0.8511, 0], ["La", "4g", 0.453, 0.2834, 0], ["Sc", "2a", 0, 0, 0], ["Sc", "2c", 0, 0.5, 0], ["S", "4g", 0.1046, 0.2468, 0], ["S", "4g", 0.1221, 0.894, 0], ["S", "4g", 0.1818, 0.4794, 0], ["S", "4g", 0.1851, 0.7111, 0], ["S", "4g", 0.4118, 0.5741, 0], ["S", "4g", 0.4791, 0.1008, 0]], "relaxed_in": "r²SCAN", "starting_structure": "a guess, made by putting other elements into another crystal's structure, and relaxing or resizing it with learned potentials"}, "ground_state": {"method": "r²SCAN", "program": "dft", "energy_above_hull_meV_per_atom": 2, "magnetic_order": "none"}, "notes_on_the_results": {"notes": ["Where the asymmetry is near 1, Vzz's sign and axis say little.", "The remaining notes are on the crystal's structure and ground state.", "Learned potentials relaxed some other structures of this formula and put them higher, and DFT didn't calculate them, so one may still be lower.", "At its size, the gap in r²SCAN is typically 20 to 40% too narrow, by our tests, and can be under half the real one."]}, "run_times": {"this_property": ["r²SCAN single point with electric field gradients (40 atoms, 60 k-points): 24 s on 16 vCPUs (AMD EPYC)."]}}